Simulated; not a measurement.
{"formula": "Mn4InGeC2", "space_group": "P-6m2", "property": "magnetocrystalline anisotropy and orbital moments", "method": {"name": "r²SCAN with spin–orbit coupling, in the projected form, by second variation, summed by tetrahedra", "program": "dft", "known_error": "On 20 ferromagnetic metals in our tests, given their measured structures and orders, it had the measured easy direction for 16 and the anisotropy constant within a factor of two for 10, but another order can reverse its sign. r²SCAN has no unique form for spins that can tilt. On 60 random magnets with small cells, in the DFT code but with smearing, older PAW data and coarser k-meshes, the spin–orbit part in its multicollinear form, which we trust less, differed from the projected form's by a median of 21%, and had the other sign for 6. In the projected form, second variation came within 10% of self-consistent runs for 56 of the 58 of those that had both."}, "notes": ["The anisotropy is for 0 K, and includes the dipolar energy. We haven't tested the orbital moments against measurements.", "The remaining notes are on the crystal's structure and ground state.", "r²SCAN can give a metal moments that are too large, or that the real one lacks, and can choose the wrong order."], "caution": "The crystal's structure or ground state is in some doubt; see the notes after the results.", "structure": {"cell": {"a": 3.014, "c": 12.339}, "sites": [["Mn", "2g", 0, 0, 0.3497], ["Mn", "2h", "1/3", "2/3", 0.1853], ["In", "1a", 0, 0, 0], ["Ge", "1d", "1/3", "2/3", 0.5], ["C", "2i", "2/3", "1/3", 0.2619]], "relaxed_in": "r²SCAN", "starting_structure": "a calculated one from the Open Quantum Materials Database"}, "values": {"anisotropy_constant_MJ_per_m3": -0.11, "anisotropy_energy_meV_per_magnetic_atom": -0.017, "easy_plane_at_right_angles_to": "c", "direction_is_clear_of_the_k_point_error": true, "orbital_moments_μB": {"spins along c": {"Mn1": 0.008, "Mn2": 0.005}, "spins along a": {"Mn1": 0.014, "Mn2": 0.013}}}, "ground_state": {"method": "r²SCAN", "program": "dft", "energy_above_hull_meV_per_atom": null, "magnetic_order": "antiferromagnetic", "kind_of_order_is_decided_in_this_method": false}, "notes_on_the_results": {"notes": ["In the calculated order, spins are opposed in all of the Mn1–Mn2 pairs at 2.67 Å and in none of the Mn1–Mn1 pairs at 3.01 Å. An element's sites are numbered as they come in the structure. The real crystal's pattern can be another.", "Spin–orbit coupling is added to the collinear state by second variation. In r²SCAN the spin moments within atomic spheres are Mn1 ±2.34, Mn2 ±2.29, C ±0.04 μB.", "The spins lie in the plane at right angles to c. Along c they cost 0.0174 meV per magnetic atom more, so K = −0.115 MJ/m³, to within about 0.020 from the k-points and how they are summed.", "In meV per magnetic atom, the energy along a less that along c is made of +0.073 from spin–orbit coupling in second variation with smearing, +0.002 from removing the smearing and −0.093 from the dipolar fields between the atoms (without a sample's shape). Half the change in each element's spin–orbit energy is Mn +0.036, In +0.020, Ge +0.015, C +0.000. That splits what two elements cause together equally between them, and would add up to the first part if second order were exact.", "Orbital moments are means over a site's atoms, projected on orthogonalised (Löwdin) atomic orbitals, in second variation, and positive where parallel to the atom's spin.", "The dipolar part is summed over the spin density of the run without spin–orbit coupling. It leaves out each atom's field on itself, taking an atom to be all the points that lie nearest to it. With touching spheres as the atoms, it would be −0.089 meV per magnetic atom, in place of −0.093.", "In its projected form, r²SCAN sees the spin density only along the direction that is being tested, so a tilt of the spins away from that direction has no exchange field.", "The finest k-mesh has 11,664 points. The directions' energies are summed on it by tetrahedra, which have no smearing but converge more slowly with the k-mesh. The density, the spin and orbital moments and the elements' shares have a Gaussian smearing of 0.1 eV. The PAW data and the cutoff, of 528 eV, are the defaults of the DFT code.", "The remaining notes are on the crystal's structure and ground state.", "The magnetic order is undecided, since the lowest states are too close to rank with confidence.", "The energy above the hull isn't given."]}, "run_times": {"this_property": ["r²SCAN single point (8 atoms, 432 k-points, spin-polarised): 32 s on 4 vCPUs (Intel Xeon).", "NumPy and SciPy, dipolar sum over the spin density: 5 s on 4 vCPUs (Intel Xeon).", "r²SCAN single point with force-theorem magnetic anisotropy, continued from the converged state, 2 runs (8 atoms, 432 k-points, spin-polarised): 4.9 min (3,456-point k-mesh for the non-self-consistent bands) and 12 min (11,664-point k-mesh for the non-self-consistent bands) on 4 vCPUs (Intel Xeon).", "Together these used 71 vCPU-minutes."]}}